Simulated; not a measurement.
{"formula": "AgInSe2", "space_group": "R-3m", "property": "optical response and colour of a metal", "method": {"name": "r²SCAN", "program": "dft", "known_error": "In our tests on 21 metals, its reflectance near 633 nm missed the measured one by 4 percentage points in the median, but by 19 to 28 in copper, TiN and AuAl₂, and in an earlier test by 38 in VN."}, "notes": ["The spectrum is that of independent particles, without local fields or spin–orbit coupling. The free electrons' damping isn't calculated, but taken as 0.1 eV. The transitions between bands are smeared by 0.1 eV, and their lifetimes, which would smooth peaks and dips, are left out.", "A reflectance is a flat surface's at normal incidence, and the colour is that of its mirror reflection in daylight. They and ε are means over polarisations. The film is free-standing and has that mean ε, and the sunlight is AM1.5G. The sphere is far smaller than the wavelength, and a value for a range is a mean over photon energy.", "r²SCAN puts the filled d bands of Ag too high, so any transitions from them begin too low, in a true metal by some tenths of an eV.", "The remaining notes are on the crystal's structure and ground state.", "A real form can lie above another if it is made at high pressure or temperature. DFT can also misrank two forms, as r²SCAN puts rutile above anatase, and hcp Co above bcc.", "r²SCAN puts Cu's and Ag's filled d levels too high, so such a compound's gap is typically 0.6 to 1.1 eV too narrow, and can close."], "caution": "Some of these results are doubtful; see the notes after them.", "structure": {"cell": {"a": 3.964, "c": 19.891}, "sites": [["Ag", "3a", 0, 0, 0], ["In", "3b", 0, 0, 0.5], ["Se", "6c", 0, 0, 0.2464]], "relaxed_in": "r²SCAN", "starting_structure": "a calculated one from the Materials Project"}, "values": {"unscreened_plasma_energy_of_free_electrons_eV": null, "polarisation_of_plasmon_and_onset": "none, as they are those of the mean ε", "lowest_plasmon_eV": null, "interband_onset_eV": null, "reflectance_percent": {"450 nm": 46, "550 nm": 36, "633 nm": 34, "650 nm": 33}, "permittivity_at_633_nm": {"ε1": 14, "ε2": 2.2}, "interband_ε2": {"0.5 eV": 6.9, "0.75 eV": 2.2, "1 eV": 1.2, "1.25 eV": 0.89, "1.5 eV": 0.99, "2 eV": 2.3, "3 eV": 18, "5 eV": 8.3}, "colour_CIELAB": {"L*": 67, "a*": 1, "b*": -10, "C*": 10}, "sunlight_absorbed_by_an_opaque_piece_percent": 67, "daylight_through_a_10_nm_film_percent": 50, "width_of_hyperbolic_range_eV": 0.0, "absorption_of_a_small_sphere_in_water_um2_per_um3": {"400 to 700 nm": 3.6, "700 to 1350 nm": 0.85}, "mean_interband_ε2_from_800_to_2500_nm": 1.8}, "ground_state": {"method": "r²SCAN", "program": "dft", "energy_above_hull_meV_per_atom": 66, "magnetic_order": "none"}, "notes_on_the_results": {"notes": ["In this method it is a semimetal, whose few free carriers depend on how the Fermi level is smeared. Their plasma energy comes out about 1.2 eV (1.1 across c and 1.3 along c), which is too rough to count as a value, and the plasmon gets none either.", "Up to 8 eV, the mean ε₂ of the transitions between bands has local peaks of 19 at 3.1 eV and 20 at 4.2 eV. It is already over 1 at 0.3 eV, the lowest energy that is looked at, so no onset is given. But it falls under 1 higher up. Counting only energies below 5 eV, it stays there longest from 1.13 eV, and that stretch ends at 1.50 eV.", "Between 0.5 and 5 eV, a small sphere of it in water absorbs with its most prominent peak at 0.52 eV, where its cross-section for each volume is 6.3 μm² per μm³ and ε is −1.4 + 8.2i for the polarisation that absorbs most. By 5 eV that cross-section has risen further, to 62. The sphere's plasmon needs ε₁ near −3.5 and a small ε₂.", "From 7.56 eV to 7.83 eV, ε₁ is negative for one polarisation and positive for another. But to count as hyperbolic it has to be larger in size than ε₂ in both, and no such range is 0.05 eV wide. Within that stretch it comes nearest at 7.75 eV, where ε is 0.15 + 3.7i across c and −0.15 + 3.5i along c.", "The remaining notes are on the crystal's structure and ground state.", "The crystal lies 66 meV per atom above another structure of this formula, a measured one (COD 1509409) in space group I-42d."]}, "run_times": {"this_property": ["r²SCAN single point with independent-particle optics (4 atoms, 864 k-points, 27 empty bands): 15 min on 4 vCPUs (Intel Xeon)."]}}